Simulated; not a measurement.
{"material": "ZrO2 with Si on 3.12% of the cation sites and Ti on 3.12% of the cation sites, stress-free", "series": ["Fluorite oxides with 1 Si on cation sites and 1 Ti on cation sites, in a cell of 32 formula units, stress-free: the host changes", "ZrO2 with 1 Si on cation sites and 1 X on cation sites, in a cell of 32 formula units, stress-free: the element X changes", "ZrO2 with n Si on cation sites and n Ti on cation sites, in a cell of 32 formula units, stress-free: the number n changes"], "method": "Plane-wave PAW DFT in our DFT code, with static nuclei, in a neutral periodic cell of 32 formula units, Zr30SiTiO64. Structures were searched with the learned potential PET-MAD, which also proposed the steps, and relaxed on r²SCAN+rVV10's forces at the k-point (¼, ¼, ¼). Values in r²SCAN, PBEsol and LDA are each relaxed again in that functional, on its own lattice, and HSE06's are single points on the r²SCAN+rVV10 structures. Energies, gaps and charges are taken on four k-points that include Γ, after a search for lower electronic states, which also tries spin in the main method, and in the others if the gap is narrow. A gap is between the last filled and the first empty level there, a defect's included. The smooth cutoff is centred at 570 eV, or 510 eV in HSE06. The cell's edges are free and its angles held, but for the monoclinic phase's own. The polar phase's long axis is a, its polar and spacer layers alternate along b, and its polar axis is c. Space groups are those of the pure oxides. Each phase was tested for a plateau by relaxing its atoms further, towards 0.001 eV/Å, and then its cell if they moved, and any fall of over 0.5 meV per formula unit was kept. The cations are in one fixed quasi-random arrangement. Coordinations are Hoppe's effective ones, with their weighted bond lengths. The search for the tetragonal phase leans against forms in which Hf and Zr lose their eighth bond, and of two searches for a sevenfold phase, one that keeps it whole is preferred to one that half collapses. Two cells' levels are lined up by the mean electrostatic potential at their O atoms. There is no vibrational, surface or interface energy.", "known_errors": ["The checks against measurements give mean differences, for r²SCAN+rVV10 unless another method is named. Our marks were set beforehand. A value's is in brackets, and changes between compositions or stresses have to be within 50% of their size, with 80% going the right way.", "The polar phase's lattice constants, against measured ones of HfO2 with Ce, Y or Zr and of ZrO2: 0.6% off on 16 values (mark 1%). This met our marks.", "The HSE06 gap, against a film of Hf0.5Zr0.5O2: 6% too high on 1 value (mark 10%). This met our marks.", "The tetragonal phase's energy over the monoclinic's at 0 K, against the heats of that change in hot HfO2 and ZrO2: 28% too high on 2 values (mark 30%); the change is 98% off. This missed our marks.", "Whether the dopants with which one lab found a high remanent polarisation (Y, La, Sr, Ba, Nd, Sm and Er) favour polar over monoclinic HfO2, at 6.25%, more than those with a low one (Al, Ga, In, Mg, Co and Ni): 42 of 42 pairs go the right way. This met our marks. The order within either group wasn't tested.", "Which way HfO2's phases move with more Y, Sr, Ba, Mg or Ce, against experiment: 5 of 6 go the right way. This met our marks. The wrong one is Mg's.", "Other dopants weren't checked, nor the effects of vacancies or strain.", "VASP's r²SCAN+rVV10 differs by 6% on 23 energies (of 36 meV per formula unit on average).", "In undoped crystals, on 33 energies (of 47 meV per formula unit on average), the differences from the RPA are 6% for r²SCAN+rVV10, 33% for r²SCAN, 13% for PBEsol, 35% for LDA and 50% for HSE06.", "A doped cell's stress-free phases are searched twice, the second time harder. So a lower form may remain.", "Another quasi-random arrangement of the dopants changed 84 energies between phases by 24% on average, and 28 meV per formula unit at most."], "doubts": ["Some of these results are doubtful; see the notes after them."], "energy_over_the_polar_phase_meV_per_formula_unit": {"monoclinic (P2₁/c)": {"r²SCAN+rVV10": -30.0, "r²SCAN": -44.6, "PBEsol": -50.5, "LDA": -38.8, "HSE06": -58.5, "methods_agree_on_the_sign": "yes"}, "antipolar orthorhombic (Pbca)": {"r²SCAN+rVV10": 5.2, "r²SCAN": 14.5, "PBEsol": 1.7, "LDA": -4.5, "HSE06": 19.2, "methods_agree_on_the_sign": "no"}, "tetragonal (P4₂/nmc)": {"r²SCAN+rVV10": -16.6, "r²SCAN": -11.1, "PBEsol": -14.9, "LDA": -30.5, "HSE06": -8.9, "methods_agree_on_the_sign": "yes"}}, "lowest_of_these": {"r²SCAN+rVV10": "monoclinic", "r²SCAN": "monoclinic", "PBEsol": "monoclinic", "LDA": "monoclinic", "HSE06": "monoclinic"}, "r²SCAN+rVV10_over_the_polar_phase_in_two_other_quasi_random_arrangements_searched_once_meV_per_formula_unit": [{"monoclinic": -37.7, "antipolar": -1.3, "tetragonal": -6.9}, {"monoclinic": -33.6, "antipolar": -1.2, "tetragonal": -24.4}], "changes": {"from": "ZrO2, stress-free", "the monoclinic (P2₁/c) phase's energy over the polar phase's, in meV per formula unit": {"r²SCAN+rVV10": 4.2, "r²SCAN": 5.8, "PBEsol": 2.2, "LDA": 0.7, "HSE06": 4.2, "methods_agree_on_the_sign": "too close to tell"}, "the antipolar orthorhombic (Pbca) phase's energy over the polar phase's, in meV per formula unit": {"r²SCAN+rVV10": 19.0, "r²SCAN": 24.5, "PBEsol": 12.9, "LDA": 8.7, "HSE06": 26.6, "methods_agree_on_the_sign": "yes"}, "the tetragonal (P4₂/nmc) phase's energy over the polar phase's, in meV per formula unit": {"r²SCAN+rVV10": -43.4, "r²SCAN": -41.5, "PBEsol": -40.9, "LDA": -40.6, "HSE06": -40.6, "methods_agree_on_the_sign": "yes"}, "the polar phase's gap, in eV": {"r²SCAN+rVV10": -0.77, "r²SCAN": -0.74, "PBEsol": -0.71, "LDA": -0.76, "HSE06": -0.63, "methods_agree_on_the_sign": "yes"}, "the polar phase's last filled and first empty levels, in eV": {"HSE06": [-0.02, -0.65]}}, "phases": {"polar orthorhombic (Pca2₁)": {"search": "PET-MAD relaxed 67 starts, of which 66 kept this phase, and r²SCAN+rVV10 refined 5.", "r²SCAN+rVV10": {"a_b_c_A": [5.279, 5.062, 5.074], "volume_per_cation_site_A3": 33.9, "by_element": {"Si": {"coordination": 4.0, "bond_A": 1.678, "bader_charge_e": 3.3}, "Zr": {"coordination": 6.4, "bond_A": 2.132, "bader_charge_e": 2.69}, "Ti": {"coordination": 5.4, "bond_A": 1.964, "bader_charge_e": 2.36}, "O": {"coordination": 3.1, "bond_A": 2.095, "bader_charge_e": -1.35}}, "mean_anion_shifts_from_fluorite_A": {"tetragonal_along_a": 0.366, "polar_along_c": 0.176, "antipolar_along_c": 0.177}, "rms_shift_from_the_pure_phase_A": 0.25}, "r²SCAN": {"a_b_c_A": [5.302, 5.072, 5.085]}, "PBEsol": {"a_b_c_A": [5.263, 5.05, 5.061]}, "LDA": {"a_b_c_A": [5.204, 5.016, 5.026]}, "gap_eV": {"r²SCAN+rVV10": 3.63, "r²SCAN": 3.66, "PBEsol": 3.16, "LDA": 3.14, "HSE06": 4.89}}, "monoclinic (P2₁/c)": {"search": "PET-MAD relaxed 59 starts, of which 59 kept this phase, and r²SCAN+rVV10 refined 3.", "r²SCAN+rVV10": {"a_b_c_A": [5.335, 5.147, 5.172], "angles_deg": [90.0, 90.0, 99.7], "volume_per_cation_site_A3": 35.0, "by_element": {"Si": {"coordination": 4.0, "bond_A": 1.667, "bader_charge_e": 3.29}, "Zr": {"coordination": 6.6, "bond_A": 2.136, "bader_charge_e": 2.68}, "Ti": {"coordination": 5.0, "bond_A": 1.965, "bader_charge_e": 2.34}, "O": {"coordination": 3.2, "bond_A": 2.103, "bader_charge_e": -1.35}}}, "r²SCAN": {"a_b_c_A": [5.356, 5.164, 5.176], "angles_deg": [90.0, 90.0, 99.8]}, "PBEsol": {"a_b_c_A": [5.314, 5.135, 5.171], "angles_deg": [90.0, 90.0, 100.0]}, "LDA": {"a_b_c_A": [5.261, 5.091, 5.142], "angles_deg": [90.0, 90.0, 100.0]}, "gap_eV": {"r²SCAN+rVV10": 3.51, "r²SCAN": 3.52, "PBEsol": 3.09, "LDA": 3.1, "HSE06": 4.75}, "last_filled_and_first_empty_levels'_shifts_from_the_polar_phase_eV": {"HSE06": [0.07, -0.06]}}, "antipolar orthorhombic (Pbca)": {"search": "PET-MAD relaxed 51 starts, of which 51 kept this phase, and r²SCAN+rVV10 refined 4.", "r²SCAN+rVV10": {"a_b_c_A": [5.231, 5.012, 5.074], "volume_per_cation_site_A3": 33.26, "by_element": {"Si": {"coordination": 4.7, "bond_A": 1.765, "bader_charge_e": 3.27}, "Zr": {"coordination": 6.8, "bond_A": 2.146, "bader_charge_e": 2.69}, "Ti": {"coordination": 6.2, "bond_A": 2.034, "bader_charge_e": 2.35}, "O": {"coordination": 3.3, "bond_A": 2.116, "bader_charge_e": -1.35}}}, "r²SCAN": {"a_b_c_A": [5.241, 5.025, 5.089]}, "PBEsol": {"a_b_c_A": [5.221, 5.002, 5.062]}, "LDA": {"a_b_c_A": [5.183, 4.966, 5.019]}, "gap_eV": {"r²SCAN+rVV10": 3.37, "r²SCAN": 3.34, "PBEsol": 3.0, "LDA": 3.03, "HSE06": 4.63}, "last_filled_and_first_empty_levels'_shifts_from_the_polar_phase_eV": {"HSE06": [0.07, -0.19]}}, "tetragonal (P4₂/nmc)": {"search": "PET-MAD relaxed 51 starts, of which 51 kept this phase, and r²SCAN+rVV10 refined 2.", "r²SCAN+rVV10": {"a_b_c_A": [5.209, 5.071, 5.068], "volume_per_cation_site_A3": 33.47, "by_element": {"Si": {"coordination": 4.0, "bond_A": 1.673, "bader_charge_e": 3.3}, "Zr": {"coordination": 6.5, "bond_A": 2.142, "bader_charge_e": 2.7}, "Ti": {"coordination": 4.7, "bond_A": 1.923, "bader_charge_e": 2.34}, "O": {"coordination": 3.1, "bond_A": 2.103, "bader_charge_e": -1.35}}, "rms_shift_from_the_pure_phase_A": 0.2, "share_of_Hf_and_Zr_with_eight_bonds_of_those_that_vacancies_allow": 0.9}, "r²SCAN": {"a_b_c_A": [5.235, 5.082, 5.078]}, "PBEsol": {"a_b_c_A": [5.188, 5.06, 5.057]}, "LDA": {"a_b_c_A": [5.093, 5.018, 5.03]}, "gap_eV": {"r²SCAN+rVV10": 3.77, "r²SCAN": 3.78, "PBEsol": 3.35, "LDA": 3.24, "HSE06": 5.07}, "last_filled_and_first_empty_levels'_shifts_from_the_polar_phase_eV": {"HSE06": [-0.08, 0.1]}}, "non-polar orthorhombic (Pbcn)": {"search": "PET-MAD relaxed 51 starts, of which 45 kept this phase, and r²SCAN+rVV10 refined 2.", "not_found": "In r²SCAN+rVV10 it relaxed to a structure nearer to the tetragonal phase. It ended 0.20 Å rms from the pure tetragonal phase, with 0 atoms over 0.7 Å from its sites, and 7% of the way to the antipolar phase. That end lies at -16.6 meV per formula unit from the polar phase."}}, "r²SCAN+rVV10_structure_of_the_polar_phase": {"cell_A": [[10.558, 0.0, 0.0], [0.0, 10.124, 0.0], [0.0, 0.0, 10.148]], "fractional_positions": {"Si": "0.9995 0.9982 0.0067", "Zr": "0.0115 0.0084 0.4956; 0.9904 0.2394 0.2435; 0.9855 0.2361 0.7575; 0.0111 0.5022 0.0068; 0.0071 0.5043 0.5046; 0.9985 0.7531 0.2499; 0.0018 0.7558 0.7608; 0.2422 0.0124 0.2421; 0.2378 0.9956 0.7516; 0.2702 0.2541 0.0117; 0.2623 0.2408 0.5051; 0.2307 0.5027 0.7478; 0.2639 0.7383 0.9959; 0.2574 0.7392 0.4875; 0.5034 0.0027 0.0015; 0.5070 0.0031 0.4991; 0.4958 0.2517 0.2568; 0.4855 0.2467 0.7489; 0.5186 0.5131 0.9938; 0.5156 0.5055 0.4975; 0.4895 0.7408 0.2448; 0.4822 0.7407 0.7389; 0.7352 0.0020 0.2494; 0.7313 0.0061 0.7479; 0.7563 0.2458 0.9963; 0.7661 0.2419 0.4975; 0.7442 0.5080 0.2480; 0.7433 0.5135 0.7477; 0.7640 0.7520 0.0008; 0.7674 0.7459 0.5024", "Ti": "0.2248 0.4998 0.2615", "O": "0.1505 0.1587 0.1406; 0.1127 0.1399 0.3835; 0.1404 0.1399 0.6414; 0.0767 0.0915 0.8964; 0.0773 0.4080 0.1761; 0.1825 0.4051 0.4174; 0.0723 0.3967 0.6653; 0.1688 0.3830 0.9100; 0.1528 0.6407 0.1374; 0.1041 0.6326 0.3791; 0.1410 0.6408 0.6292; 0.1072 0.6208 0.8812; 0.0772 0.9123 0.1231; 0.1616 0.8830 0.3750; 0.0814 0.8948 0.6401; 0.1672 0.8517 0.8666; 0.3990 0.1265 0.1306; 0.3578 0.1077 0.3788; 0.3904 0.1108 0.6285; 0.3412 0.1135 0.8826; 0.3250 0.3721 0.1804; 0.4309 0.3405 0.4294; 0.3231 0.3470 0.6709; 0.4288 0.3509 0.9231; 0.4040 0.6283 0.1079; 0.3522 0.6059 0.3578; 0.3864 0.6103 0.6119; 0.3602 0.6087 0.8654; 0.3330 0.8697 0.1389; 0.4188 0.8481 0.4025; 0.3293 0.8549 0.6413; 0.4174 0.8575 0.8944; 0.6469 0.1394 0.1294; 0.6098 0.1360 0.3775; 0.6380 0.1434 0.6261; 0.5932 0.1393 0.8803; 0.5791 0.4042 0.1639; 0.6773 0.3983 0.4119; 0.5738 0.4080 0.6707; 0.6810 0.4091 0.9147; 0.6500 0.6387 0.1222; 0.6096 0.6374 0.3708; 0.6408 0.6397 0.6208; 0.6109 0.6482 0.8703; 0.5780 0.8985 0.1622; 0.6732 0.9006 0.4172; 0.5751 0.8992 0.6622; 0.6730 0.9079 0.9196; 0.9049 0.0979 0.0975; 0.8621 0.1128 0.3611; 0.8907 0.1110 0.6164; 0.8342 0.1363 0.8533; 0.8309 0.3442 0.1644; 0.9299 0.3460 0.4128; 0.8268 0.3527 0.6614; 0.9252 0.3516 0.9173; 0.8989 0.6139 0.1309; 0.8597 0.6119 0.3794; 0.8939 0.6157 0.6310; 0.8622 0.6259 0.8789; 0.8288 0.8458 0.1724; 0.9225 0.8528 0.4123; 0.8299 0.8503 0.6720; 0.9254 0.8794 0.9235"}}, "notes_on_the_results": {"doubts": ["The cell that is listed as the polar phase is strongly distorted, and lies 38% of the way to the tetragonal phase. The other energies count from it."]}, "run_times": ["one phase's search with PET-MAD, and its r²SCAN+rVV10 relaxations in our DFT code, 20 runs (96 atoms): 138 to 1,198 s each on 8 vCPUs (AMD EPYC, AMD EPYC 9755, Intel Xeon).", "tighter r²SCAN+rVV10 relaxations of the phases in our DFT code, 12 runs (96 atoms): 52 to 84 s each on 8 vCPUs (AMD EPYC 9755).", "r²SCAN+rVV10 single points in our DFT code, with a search for lower electronic states and Bader charges (96 atoms): 1,476 s on 8 vCPUs (AMD EPYC 9755).", "the phases, bands and saddle relaxed again in r²SCAN, in our DFT code, with steps from PET-MAD (96 atoms): 2,103 s on 8 vCPUs (AMD EPYC 9755).", "tighter r²SCAN relaxations of the phases in our DFT code (96 atoms): 212 s on 8 vCPUs (AMD EPYC 9755).", "r²SCAN single points in our DFT code, with a search for lower electronic states (96 atoms): 652 s on 8 vCPUs (AMD EPYC 9755).", "the phases, bands and saddle relaxed again in PBEsol, in our DFT code, with steps from PET-MAD (96 atoms): 1,760 s on 8 vCPUs (AMD EPYC 9755).", "tighter PBEsol relaxations of the phases in our DFT code (96 atoms): 183 s on 8 vCPUs (AMD EPYC 9755).", "PBEsol single points in our DFT code, with a search for lower electronic states (96 atoms): 237 s on 8 vCPUs (AMD EPYC 9755).", "the phases, bands and saddle relaxed again in LDA, in our DFT code, with steps from PET-MAD (96 atoms): 1,707 s on 8 vCPUs (AMD EPYC 9755).", "tighter LDA relaxations of the phases in our DFT code (96 atoms): 181 s on 8 vCPUs (AMD EPYC 9755).", "LDA single points in our DFT code, with a search for lower electronic states (96 atoms): 175 s on 8 vCPUs (AMD EPYC 9755).", "HSE06 single points in our DFT code, with a search for lower electronic states (96 atoms): 55 s on one H100.", "r²SCAN+rVV10 single points in our DFT code, with a search for lower electronic states, 2 runs (96 atoms): 183 to 199 s each on 8 vCPUs (AMD EPYC 9755)."]}